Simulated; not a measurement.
{"formula": "Rh2WO6", "space_group": "P4_2/mnm", "property": "relaxed structure and formation energy", "method": {"name": "r²SCAN", "program": "dft", "known_error": "On oxides and halides in our tests, it missed measured formation enthalpies by 0.07 eV per atom and volumes by 1% on average. Its competing phases and elements may have used any of our builds. Put on one zero, their energies agreed within 0.13 meV per atom in nine of ten, but about one magnetic run in fifty ended in another state."}, "notes": ["A learned potential took the relaxation's first steps, and DFT finished it. No distortion of lower symmetry was looked for, except any that an order of spins or orbitals brings, so the crystal may be unstable against one.", "The values with spin–orbit coupling rest on a further run, with no atom moved. All the others leave it out.", "The hull is built from a list of measured and predicted phases of these elements, in the same method. Most of those were relaxed by a learned potential and then loosely by DFT, which in a few left the potential's cell as it was.", "In our tests the cohesive energies of 22 transition metals missed by 0.4 eV per atom on average, and a compound carries its elements' errors in proportion.", "A label such as O1 counts that element's sites, in the structure's order.", "The formation energy is relative to fcc Rh, bcc W and O₂ molecules.", "Our list of phases has no other structure of this formula, so none was compared.", "The relaxed crystal is itself among the listed phases, one from the Materials Project."], "caution": "Some of these results are doubtful; see the notes after them.", "values": {"formation_energy_eV_per_atom": -1.527, "energy_above_hull_meV_per_atom": 0, "cohesive_energy_eV_per_atom": 5.52, "band_gap_eV": 0.0, "states_at_fermi_level_per_eV_per_atom": 0.03, "unenhanced_sommerfeld_coefficient_mJ_per_K2_per_mol_of_atoms": 0.07, "density_g_per_cm3": 8.31, "volume_Å3_per_atom": 10.78, "magnetic_order": "none", "formation_energy_with_spin_orbit_eV_per_atom": -1.524, "band_gap_with_spin_orbit_eV": 0.0, "states_at_fermi_level_with_spin_orbit_per_eV_per_atom": 0.03, "dimensions_of_bonding": 3, "is_polar": false, "nearest_neighbours_Å": {"W–O": 1.91, "Rh–O": 1.99}, "neighbours": {"Rh": "6 O (2 at 1.99, 2 at 2.01 and 2 at 2.05 Å) [RhO₆ octahedron, angles 77 to 101°]", "W": "6 O (4 at 1.91 and 2 at 1.96 Å) [WO₆ octahedron, angles 84 to 96°]", "O1": "1 W at 1.96 Å and 2 Rh at 2.01 Å", "O2": "1 W at 1.91 Å and 2 Rh at 1.99 and 2.05 Å"}, "shortest_distances_of_other_pairs_Å": {"Rh–W": 3.02, "Rh–Rh": 3.06}, "lowest_mixture_of_other_formulas": [{"formula": "Rh2O3", "space_group": "Pbcn", "share_of_atoms": 0.556, "formation_energy_eV_per_atom": -0.894, "structure_is_from": "the Materials Project"}, {"formula": "WO3", "space_group": "Pbcn", "share_of_atoms": 0.444, "formation_energy_eV_per_atom": -2.313, "structure_is_from": "the Materials Project"}], "energy_above_that_mixture_meV_per_atom": -3}, "structure": {"cell": {"a": 4.619, "c": 9.093}, "sites": [["Rh", "4e", 0, 0, 0.3318], ["W", "2a", 0, 0, 0], ["O", "4f", 0.2999, 0.2999, 0], ["O", "8j", 0.3041, 0.3041, 0.344]], "relaxed_in": "r²SCAN", "before_relaxation": {"source": "a calculated one from the Materials Cloud three-dimensional crystals database, as copied in the data set Massive Atomic Diversity", "space_group": "P4_2/mnm", "cell": {"a": 4.623, "c": 8.974}, "sites": [["Rh", "4e", 0, 0, 0.3301], ["W", "2a", 0, 0, 0], ["O", "4f", 0.3007, 0.3007, 0], ["O", "8j", 0.3004, 0.3004, 0.343]]}}, "notes_on_the_results": {"notes": ["The states at the Fermi level are averaged over about 0.1 eV. Its bands overlap so little that this average may be what gives it most of them, so they and the Sommerfeld coefficient are only rough.", "Through its 6 O, Rh shares edges with 1 Rh and 1 W, and corners with 4 Rh (Rh–O–Rh 126°) and 4 W. Through its 6 O, W shares edges with 2 Rh, and corners with 8 Rh.", "No lower state came from starting with parallel or opposed spins.", "Any gap is under 0.05 eV, as the valence and conduction bands touch or nearly do.", "With spin–orbit coupling any gap is at most 0.04 eV.", "Its bands, in r²SCAN, touch or overlap only slightly, and that functional can close a real gap."]}, "run_times": {"relaxation_and_ground_state": ["r²SCAN single point, 11 runs (18 atoms): from 6 s (100 k-points, light settings) to 26 s (100 k-points, spin-polarised, light settings) on 4 vCPUs (AMD EPYC), summing to 2.6 min.", "r²SCAN single point (36 atoms, 75 k-points, spin-polarised, light settings): 14 s on 16 vCPUs (AMD EPYC).", "r²SCAN relaxation (18 atoms, 192 k-points, 5 steps): 7 s on 16 vCPUs (AMD EPYC).", "r²SCAN single point with band energies, 2 runs (18 atoms, 216 k-points): 9 s (bands at 122 k-points) and 17 s (bands at 366 k-points) on 16 vCPUs (AMD EPYC).", "r²SCAN single point with band energies, 2 runs (18 atoms, 216 k-points, bands at 10 k-points): 13 to 15 s each on 4 vCPUs (AMD EPYC).", "r²SCAN single point with density of states (18 atoms, 128 k-points, 1,024-point k-mesh for the density of states): 8 s on 16 vCPUs (AMD EPYC).", "r²SCAN+SOC single point with density of states (18 atoms, 128 k-points, 1,024-point k-mesh for the density of states): 2.4 min on 16 vCPUs (Intel Xeon).", "r²SCAN+SOC single point with band energies (18 atoms, 128 k-points, bands at 12 k-points): 13 s on 16 vCPUs (AMD EPYC).", "Together these used 68 vCPU-minutes."]}}